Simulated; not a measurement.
{"material": "amorphous SiO₂/largely crystalline HfO₂ with an oxide layer of 75% B and 25% Ag", "family": "dipole layers between amorphous silica and largely crystalline hafnia", "design": {"dopant": "Ag", "codopant": "B", "share": 75}, "added_cations_1e14_per_cm2": {"Ag": 1.81, "B": 5.44}, "method": "Learned potentials made this structure. NEP89 quenched the two films, and PET-MAD relaxed them, and then, with every mass set to 25 u, melted the middle of the stack at 5000 K, held it at 3200 K for 4.5 ps, cooled it to 1400 K in 9 ps and then to 100 K, and relaxed it. r²SCAN at 500 eV (PAW, Γ point, dipole correction) then relaxed it for up to 12 steps, towards 0.12 eV/Å. Atoms tagged 0 stayed where the potentials put them, and those tagged 2 moved as one body. The undoped stacks' and crystalline oxides' values were calculated beforehand in the DFT code, with the same PAW files. A threshold shift is the vacuum step of a blank, which is the same stack with a layer of HfO₂, less this stack's.", "check_against_measurements": "This method missed its check: for six elements, differences between mean shifts were 0.32 V off, where 0.25 was allowed and predicting no change gives 0.44. That supports a large change's direction, and not its size. The other quantities are unchecked. No measured shift was compared for Ag. No measured shift was compared for B.", "limits": "There is no silicon channel, gate metal or fixed charge, and the layer was put at the interface by hand. The potentials have no explicit long-range electrostatics. PET-MAD's energies favour large dipoles more than r²SCAN's do, so it probably exaggerates differences between layers. The slab's free faces can set its gap. The melt's height is fixed by an assumed volume for each oxide, which the added thickness mostly repeats.", "note": "This is one small glass. Its step scatters from glass to glass by 0.6 to 1.2 V, depending on the layer, so only the mean of many is a prediction. A state's shares are as the DFT code divides it among the atoms, and another division would give other shares.", "zero_of_the_shifts": "The blank only adds HfO₂ to HfO₂, which should shift nothing, yet its vacuum step lies 0.26 ± 0.05 V from that of the stack with no layer, for an unknown cause. So the zero of these shifts is unsure by about that much, and those from the blank were mostly more negative than the measured ones.", "threshold_shift_of_all_cells_V": {"mean": -0.613, "standard_error": 0.095, "cells": 127, "mean_from_the_stack_with_no_layer": -0.352}, "r2SCAN": {"vacuum_step_hafnia_less_silica_eV": -0.916, "slab_gap_eV": 3.261, "highest_filled_state_shares": {"O": 0.87, "Si": 0.0, "Hf": 0.03, "Ag": 0.08, "B": 0.02}, "lowest_empty_state_shares": {"O": 0.36, "Si": 0.01, "Hf": 0.05, "Ag": 0.55, "B": 0.03}, "threshold_shift_V": -0.379, "largest_force_left_eV_per_angstrom": 0.083, "dopants": {"Ag": {"effective_coordination_number": 4.28, "oxygen_bond_angstrom": 2.507, "share_of_its_oxygens_on_Si": 0.11, "share_of_its_oxygens_on_Hf": 0.78}, "B": {"effective_coordination_number": 2.98, "oxygen_bond_angstrom": 1.373, "share_of_its_oxygens_on_Si": 0.33, "share_of_its_oxygens_on_Hf": 0.47}}, "Si_O_Si_bridges": 45, "oxygens_on_one_Si": 6, "O_O_bonds": 0}, "structure_from_the_learned_potentials": {"cell_angstrom": [10.5, 10.5, 28.0], "elements": "O O Si O O O O Si O O O Si O O O Si O Si Si O O O O O O O Si O Si Si O O O Si O O Si O Si O Si O O O O Si O O Si O Si O O O O Si O O Si O O Si Si O O Si Si O Si Si O O O O Hf O O O O O O O O O Hf Hf O Hf Hf O O Hf O Hf O O O Hf O Hf Hf O O O O O O Hf Hf O O O Hf Hf O O Hf O Hf O O Hf O O O Hf O O O O Hf Hf O Hf O O O Hf O O O O Hf Hf O O Ag O O B O B O O B O O Ag B O B B", "tags": "100010011000011001001011001001101010111110011001111100111000010011110011221211122212221211122112112121212221221112121211222212211112221121112121111111111111111111", "positions_angstrom": [[6.473, 9.008, 9.694], [10.329, 9.98, 5.24], [3.38, 1.358, 5.943], [6.757, 5.049, 8.137], [0.5, 9.041, 9.784], [6.169, 8.656, 5.44], [4.841, 9.188, 7.622], [3.698, 9.186, 11.537], [4.97, 5.252, 12.488], [3.032, 5.545, 5.015], [8.821, 7.913, 5.316], [7.364, 7.682, 5.983], [7.902, 3.769, 6.168], [8.676, 7.494, 9.918], [3.942, 9.484, 9.976], [0.332, 0.782, 6.058], [10.494, 8.426, 7.348], [4.353, 2.029, 8.871], [10.331, 9.633, 8.437], [9.469, 2.91, 8.164], [8.946, 4.931, 10.19], [4.723, 3.605, 8.764], [4.969, 6.014, 9.943], [5.544, 0.904, 8.993], [10.488, 4.592, 6.46], [1.016, 7.548, 5.049], [9.982, 3.861, 9.48], [3.54, 8.05, 5.677], [9.413, 3.357, 6.603], [5.35, 6.517, 11.461], [2.198, 2.396, 12.376], [0.295, 0.471, 7.662], [0.028, 2.949, 10.696], [10.304, 8.426, 5.718], [8.375, 9.513, 17.345], [1.853, 0.997, 5.622], [0.866, 9.587, 11.25], [6.958, 6.486, 11.482], [3.593, 1.716, 11.852], [7.969, 5.406, 14.515], [0.77, 1.953, 11.704], [9.912, 2.078, 5.736], [6.963, 6.157, 5.679], [6.335, 3.898, 10.646], [0.777, 4.694, 8.928], [3.625, 4.202, 5.781], [1.872, 6.428, 7.18], [2.159, 8.76, 11.779], [7.843, 8.51, 8.99], [4.643, 7.898, 11.946], [5.733, 4.687, 9.346], [1.213, 0.624, 10.894], [3.558, 1.579, 7.55], [3.666, 2.724, 5.091], [4.819, 2.585, 12.479], [5.22, 9.802, 9.046], [3.912, 0.147, 12.285], [4.324, 0.111, 5.476], [2.386, 6.914, 5.696], [5.187, 4.408, 6.148], [7.48, 7.823, 7.582], [8.505, 6.303, 10.995], [4.714, 9.126, 6.021], [2.556, 3.998, 7.004], [10.288, 9.628, 12.483], [9.332, 6.166, 13.971], [5.807, 3.831, 12.178], [3.535, 1.897, 10.25], [6.7, 4.818, 6.525], [1.29, 4.928, 7.416], [9.29, 6.555, 12.375], [8.751, 9.829, 8.763], [6.508, 5.609, 22.921], [1.258, 8.363, 21.16], [3.246, 3.207, 17.795], [1.25, 5.635, 20.969], [10.233, 1.493, 12.864], [0.785, 6.319, 16.797], [9.623, 7.406, 14.961], [4.762, 8.365, 21.149], [4.76, 0.39, 20.964], [6.508, 0.359, 22.916], [9.959, 0.057, 14.7], [3.006, 5.61, 22.915], [10.011, 9.483, 21.458], [8.256, 1.646, 22.554], [5.191, 2.149, 18.06], [8.257, 6.895, 22.551], [1.187, 0.226, 18.644], [1.068, 8.958, 17.364], [10.002, 6.955, 18.78], [4.758, 1.648, 22.547], [4.757, 3.114, 21.158], [4.543, 0.419, 18.804], [7.965, 1.969, 17.664], [10.008, 8.048, 22.985], [3.154, 4.555, 19.369], [8.514, 0.401, 18.847], [6.506, 8.05, 22.973], [4.737, 5.958, 18.833], [4.758, 6.9, 22.542], [3.021, 9.564, 19.24], [6.506, 2.8, 22.982], [6.514, 7.1, 19.305], [1.254, 3.111, 21.158], [10.005, 5.606, 22.921], [8.264, 8.36, 21.16], [8.271, 5.859, 18.863], [10.003, 4.23, 21.451], [10.004, 2.798, 22.978], [5.066, 9.753, 17.18], [8.405, 4.467, 17.365], [9.931, 3.068, 17.579], [3.004, 4.231, 21.451], [9.939, 4.453, 19.327], [3.011, 8.05, 22.972], [3.142, 8.463, 17.274], [10.011, 0.358, 22.93], [9.817, 7.951, 16.908], [4.726, 4.601, 17.25], [3.005, 2.799, 22.978], [3.011, 9.482, 21.447], [8.263, 0.384, 20.973], [4.759, 5.635, 20.965], [4.938, 7.317, 17.305], [1.256, 1.646, 22.55], [3.012, 0.358, 22.915], [6.533, 9.99, 19.278], [2.736, 7.162, 15.72], [10.057, 9.683, 19.379], [6.615, 3.492, 17.421], [6.508, 4.231, 21.452], [8.254, 3.107, 21.158], [1.255, 6.897, 22.549], [2.847, 0.155, 16.955], [10.174, 1.672, 19.069], [8.255, 5.634, 20.969], [1.169, 5.672, 18.818], [6.496, 4.519, 19.221], [3.311, 2.236, 15.929], [1.253, 0.388, 20.969], [7.95, 7.042, 17.193], [6.514, 9.483, 21.447], [6.594, 8.438, 17.8], [10.492, 3.419, 15.638], [1.92, 4.937, 15.281], [4.35, 5.308, 14.9], [2.798, 1.658, 18.978], [1.67, 0.765, 14.995], [10.151, 0.204, 13.344], [1.348, 3.876, 17.787], [0.406, 0.631, 15.525], [0.17, 1.005, 16.824], [0.022, 5.068, 13.951], [0.616, 4.395, 14.985], [6.588, 3.625, 15.377], [7.115, 3.731, 13.092], [5.439, 1.306, 15.562], [1.814, 6.182, 15.887], [2.832, 6.934, 18.638], [7.266, 4.254, 14.365], [2.635, 1.054, 15.938]]}, "structure_after_r2SCAN": {"cell_angstrom": [10.5, 10.5, 28.0], "elements": "O O Si O O O O Si O O O Si O O O Si O Si Si O O O O O O O Si O Si Si O O O Si O O Si O Si O Si O O O O Si O O Si O Si O O O O Si O O Si O O Si Si O O Si Si O Si Si O O O O Hf O O O O O O O O O Hf Hf O Hf Hf O O Hf O Hf O O O Hf O Hf Hf O O O O O O Hf Hf O O O Hf Hf O O Hf O Hf O O Hf O O O Hf O O O O Hf Hf O Hf O O O Hf O O O O Hf Hf O O Ag O O B O B O O B O O Ag B O B B", "tags": "100010011000011001001011001001101010111110011001111100111000010011110011221211122212221211122112112121212221221112121211222212211112221121112121111111111111111111", "positions_angstrom": [[6.504, 8.986, 9.693], [10.329, 9.98, 5.24], [3.38, 1.358, 5.943], [6.757, 5.049, 8.137], [0.576, 9.012, 9.724], [6.169, 8.656, 5.44], [4.841, 9.188, 7.622], [3.789, 9.159, 11.543], [5.131, 5.219, 12.506], [3.032, 5.545, 5.015], [8.821, 7.913, 5.316], [7.364, 7.682, 5.983], [7.902, 3.769, 6.168], [8.725, 7.445, 9.899], [3.997, 9.465, 9.98], [0.332, 0.782, 6.058], [10.494, 8.426, 7.348], [4.378, 2.018, 8.865], [10.331, 9.633, 8.437], [9.469, 2.91, 8.164], [8.954, 4.868, 10.138], [4.723, 3.605, 8.764], [5.059, 6.016, 9.984], [5.577, 0.895, 8.959], [10.488, 4.592, 6.46], [1.016, 7.548, 5.049], [10.016, 3.817, 9.475], [3.54, 8.05, 5.677], [9.413, 3.357, 6.603], [5.477, 6.502, 11.498], [2.253, 2.351, 12.364], [0.295, 0.471, 7.662], [0.079, 2.891, 10.67], [10.304, 8.426, 5.718], [9.071, 9.038, 17.146], [1.853, 0.997, 5.622], [0.964, 9.531, 11.189], [7.088, 6.486, 11.532], [3.662, 1.688, 11.859], [8.396, 5.063, 14.412], [0.834, 1.902, 11.68], [9.912, 2.078, 5.736], [6.963, 6.157, 5.679], [6.384, 3.855, 10.598], [0.799, 4.671, 8.926], [3.625, 4.202, 5.781], [1.872, 6.428, 7.18], [2.25, 8.717, 11.748], [7.872, 8.475, 9.002], [4.764, 7.892, 11.965], [5.752, 4.672, 9.347], [1.303, 0.579, 10.866], [3.558, 1.579, 7.55], [3.666, 2.724, 5.091], [4.893, 2.566, 12.453], [5.259, 9.792, 9.041], [4.01, 0.121, 12.277], [4.324, 0.111, 5.476], [2.386, 6.914, 5.696], [5.187, 4.408, 6.148], [7.48, 7.823, 7.582], [8.605, 6.238, 10.976], [4.714, 9.126, 6.021], [2.556, 3.998, 7.004], [10.341, 9.537, 12.368], [9.756, 5.794, 13.82], [5.904, 3.782, 12.142], [3.588, 1.867, 10.253], [6.7, 4.818, 6.525], [1.29, 4.928, 7.416], [9.521, 6.347, 12.288], [8.766, 9.809, 8.797], [7.236, 5.119, 22.699], [1.986, 7.873, 20.938], [3.953, 2.718, 17.524], [1.978, 5.145, 20.747], [10.3, 1.385, 12.818], [1.46, 5.867, 16.598], [10.237, 6.972, 14.806], [5.49, 7.875, 20.926], [5.489, -0.1, 20.742], [7.237, -0.131, 22.694], [10.364, -0.132, 14.614], [3.734, 5.12, 22.693], [10.739, 8.993, 21.236], [8.985, 1.156, 22.331], [5.892, 1.645, 17.796], [8.985, 6.405, 22.328], [1.893, -0.242, 18.429], [1.766, 8.486, 17.188], [10.712, 6.472, 18.607], [5.486, 1.158, 22.325], [5.485, 2.623, 20.936], [5.288, -0.063, 18.61], [8.685, 1.495, 17.49], [10.736, 7.558, 22.763], [3.883, 4.049, 19.135], [9.237, -0.073, 18.641], [7.234, 7.56, 22.75], [5.437, 5.468, 18.614], [5.486, 6.41, 22.32], [3.746, 9.102, 18.989], [7.234, 2.31, 22.76], [7.194, 6.623, 19.085], [1.982, 2.621, 20.935], [10.733, 5.116, 22.699], [8.992, 7.87, 20.938], [8.984, 5.373, 18.658], [10.732, 3.74, 21.228], [10.733, 2.308, 22.756], [5.749, 9.263, 16.995], [9.109, 3.994, 17.161], [10.651, 2.611, 17.365], [3.733, 3.741, 21.228], [10.672, 3.97, 19.102], [3.74, 7.559, 22.75], [3.832, 8.011, 17.038], [10.74, -0.133, 22.708], [10.516, 7.489, 16.758], [5.448, 4.112, 17.021], [3.734, 2.309, 22.756], [3.739, 8.992, 21.225], [8.992, -0.106, 20.75], [5.487, 5.145, 20.743], [5.646, 6.808, 17.032], [1.984, 1.156, 22.328], [3.741, -0.132, 22.692], [7.253, 9.501, 19.065], [3.354, 6.736, 15.474], [10.771, 9.201, 19.157], [7.347, 2.99, 17.223], [7.236, 3.741, 21.23], [8.983, 2.616, 20.936], [1.983, 6.407, 22.327], [3.505, -0.398, 16.543], [10.893, 1.205, 18.878], [8.984, 5.144, 20.747], [1.889, 5.204, 18.591], [7.204, 4.031, 19.011], [3.86, 1.766, 15.671], [1.982, -0.102, 20.747], [8.664, 6.559, 17.015], [7.243, 8.992, 21.225], [7.293, 7.949, 17.585], [11.113, 2.999, 15.399], [2.37, 4.628, 14.821], [5.164, 5.267, 14.969], [3.518, 1.149, 18.675], [2.187, 0.332, 14.703], [10.317, 0.085, 13.267], [2.077, 3.44, 17.515], [0.966, 0.285, 15.318], [0.88, 0.594, 16.652], [0.342, 4.599, 13.663], [1.096, 4.003, 14.663], [7.312, 3.047, 15.198], [7.27, 3.616, 12.938], [6.049, 0.837, 15.359], [2.394, 5.766, 15.58], [3.554, 6.453, 18.411], [7.702, 3.902, 14.215], [3.21, 0.565, 15.624]]}, "run_times": ["melt and quench of 2 cells with the learned potential PET-MAD, 64 runs (162 atoms): 2,825 to 5,617 s each on 4 vCPUs (AMD EPYC, Intel Xeon).", "r²SCAN relaxation, 127 runs (162 atoms): 125 to 1,172 s each on 16 vCPUs (AMD EPYC, Intel Xeon).", "HSE06 single point, 4 runs (162 atoms): 470 to 717 s each on 16 vCPUs (AMD EPYC, Intel Xeon)."]}